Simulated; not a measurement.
{"formula": "Rh2CuSn2", "space_group": "Pmma", "property": "plasma frequency and Fermi velocity", "method": {"name": "r²SCAN", "program": "The DFT code and BoltzTraP2 26.3.1", "known_error": "In our tests on 28 metals, its plasma frequencies missed the measured ones by 13% in the median and were mostly too high, most of all in the magnets Fe and FeSn, at 1.7 and 2.6 times the measured."}, "notes": ["BoltzTraP2 interpolated the bands from 210 irreducible k-points. The sums over the Fermi surface are at 300 K, without spin–orbit coupling. The plasma frequency is Drude's, unscreened. All electrons are taken to have one mean free path λ, which isn't calculated. Correlations that make electrons heavier are left out."], "values": {"plasma_frequency_eV": 4.53, "rms_fermi_velocity_1e5_m_per_s": 5.5, "resistivity_times_mean_free_path_1e-16_ohm_m2": 14.0, "lowest_plasma_frequency_eV": 3.38, "highest_plasma_frequency_eV": 5.97, "resistivity_times_mean_free_path_along_best_axis_1e-16_ohm_m2": 9.07, "resistivity_times_mean_free_path_along_worst_axis_1e-16_ohm_m2": 20.8}, "structure": {"cell": {"a": 5.5, "b": 4.142, "c": 7.527}, "sites": [["Rh", "2a", 0, 0, 0], ["Rh", "2e", 0.25, 0, 0.354], ["Cu", "2d", 0, 0.5, 0.5], ["Sn", "2e", 0.25, 0, 0.6975], ["Sn", "2f", 0.25, 0.5, 0.133]], "relaxed_in": "r²SCAN", "starting_structure": "a calculated one, made by putting other elements into a structure from the Materials Project or the Crystallography Open Database and relaxing it with the learned potential PET-OMat"}, "ground_state": {"method": "r²SCAN", "program": "dft", "energy_above_hull_meV_per_atom": 31, "magnetic_order": "none"}, "notes_on_the_results": {"notes": ["The plasma frequency is 5.97 eV along b, 3.81 along a and 3.38 along c, with a root mean square of 4.53. On their own k-mesh, these sums have 0.45 states per eV and atom at the Fermi level.", "The resistivity times λ is 9.07 × 10⁻¹⁶ Ω m² along b, 17.8 along a and 20.8 along c, with a harmonic mean of 14.0."]}, "run_times": {"this_property": ["r²SCAN single point with band energies, 3 runs (10 atoms, 280 k-points): from 11 s (bands at 84 k-points) to 20 s (bands at 320 k-points) on 16 vCPUs (AMD EPYC), summing to 44 s.", "BoltzTraP2, band interpolation and Boltzmann transport, 2 runs (10 atoms): 6 s (6 bands, 84 irreducible k-points) and 8 s (7 bands, 210 irreducible k-points) on 4 vCPUs (AMD EPYC).", "Together these used 13 vCPU-minutes."]}}